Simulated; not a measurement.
{"formula": "Na5YW4O16", "space_group": "I4_1/a", "property": "Bader charges", "method": {"name": "r²SCAN, with Bader's analysis of the density", "program": "our DFT code", "known_error": "In our tests on over 100 crystals, our DFT code's and VASP's mean charges of an element differed by 0.01 e in the median, and by about 0.3 e at most, in perchlorates, where our DFT code's match a calculation with all the electrons."}, "notes": ["Sites are numbered by element in the order of the structure's list, and are given only where an element's atoms differ by 0.05 e or more.", "A Bader charge is not an oxidation state: in a salt it's usually smaller, and in an alloy it also counts how the atoms share the space.", "Our own script averages the atoms' charges, and gives any maximum of the density on a bond between two like atoms of a non-metal or metalloid to those atoms.", "The values leave out spin–orbit coupling.", "The remaining notes are on the crystal's structure and ground state.", "In a wide-gap oxide of Ti, V, Nb, Ta, Mo or W, the gap in r²SCAN is typically 0 to 15% below the measured edge of absorption, by our tests."], "values": {"mean_charges_e": {"Na": 0.9, "Y": 2.34, "W": 2.97, "O": -1.17}, "charges_of_unlike_sites_e": {"O1": -1.16, "O2": -1.18, "O3": -1.21, "O4": -1.12}, "mean_basin_volumes_Å3": {"Na": 8.8, "Y": 12.0, "W": 10.6, "O": 16.6}}, "structure": {"origin_choice": 2, "cell": {"a": 11.436, "c": 11.262}, "sites": [["Na", "4a", 0, 0.25, 0.125], ["Na", "16f", 0.1198, 0.0447, 0.8447], ["Y", "4b", 0, 0.25, 0.625], ["W", "16f", 0.093, 0.0669, 0.3642], ["O", "16f", 0.0303, 0.398, 0.275], ["O", "16f", 0.0608, 0.3644, 0.7886], ["O", "16f", 0.0808, 0.4283, 0.5582], ["O", "16f", 0.1837, 0.465, 0.9807]], "relaxed_in": "r²SCAN", "starting_structure": "a calculated one from the Materials Project"}, "ground_state": {"method": "r²SCAN", "program": "our DFT code", "energy_above_hull_meV_per_atom": 0, "magnetic_order": "none"}, "run_times": {"this_property": ["Our DFT code, r²SCAN single point with Bader charges (52 atoms, 4×4×4 k-mesh): 23 s on 16 vCPUs (AMD EPYC)."]}}